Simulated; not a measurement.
{"formula": "CaSc2", "space_group": "P4/nmm", "property": "electric field gradients and quadrupole couplings", "method": {"name": "r²SCAN", "program": "dft", "known_error": "In our tests on 74 crystals, none a known magnet or with a U, 83 quadrupole couplings lay typically 10% from the measured ones, but small ones can be far off, and in four salts with nearly degenerate d orbitals Fe's Mössbauer splittings were mostly 1.6 to 3 times too large."}, "notes": ["The gradients are for atoms at rest. Vzz is the tensor's principal value of largest size. A coupling is the size of eQVzz/h, for the isotope's tabulated quadrupole moment Q (Stone, IAEA, INDC(NDS)-0833, 2021). A site's number counts its element's sites in the structure's order.", "The gradients are those of the magnetic state, whose order, uneven filling of the orbitals or slight distortion can give a site a gradient or an asymmetry that the structure's symmetry forbids. Where it makes a site's atoms differ, the largest is given. An NQR line leaves out the hyperfine field of that order, which would split it."], "caution": "Some of these results are doubtful; see the notes after them.", "structure": {"origin_choice": 2, "cell": {"a": 3.734, "c": 13.104}, "sites": [["Ca", "2c", 0.25, 0.25, 0.1141], ["Sc", "2c", 0.25, 0.25, 0.4358], ["Sc", "2c", 0.25, 0.25, 0.6972]], "relaxed_in": "r²SCAN", "starting_structure": "a calculated one from the Alexandria database"}, "values": {"sites": {"Ca": {"Vzz_1e21_V_per_m2": -1.4, "asymmetry": 0.0, "isotope": "43Ca", "quadrupole_coupling_size_MHz": 1.38, "highest_NQR_line_MHz": 0.296}, "Sc1": {"Vzz_1e21_V_per_m2": 2.18, "asymmetry": 0.0, "Vzz_axis": "along c (towards a neighbouring Sc)", "isotope": "45Sc", "quadrupole_coupling_size_MHz": 11.6, "highest_NQR_line_MHz": 2.49}, "Sc2": {"Vzz_1e21_V_per_m2": 0.98, "asymmetry": 0.0, "Vzz_axis": "along c (towards a neighbouring Sc)", "isotope": "45Sc", "quadrupole_coupling_size_MHz": 5.23, "highest_NQR_line_MHz": 1.12}}}, "ground_state": {"method": "r²SCAN", "program": "dft", "energy_above_hull_meV_per_atom": 111, "magnetic_order": "ferromagnetic"}, "notes_on_the_results": {"notes": ["At Ca, a coarser mesh of k-points may change the gradient by up to a quarter, or by 0.04 × 10²¹ V/m² where it is small.", "The remaining notes are on the crystal's structure and ground state.", "DFT often gives a metal weak moments that the real one lacks, so this one's may not be real."]}, "run_times": {"this_property": ["r²SCAN single point with electric field gradients, 2 runs (6 atoms, spin-polarised): 16 s (1,014 k-points) and 21 s (2,312 k-points) on 16 vCPUs (AMD EPYC)."]}}